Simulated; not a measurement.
{"formula": "MnSeO3", "space_group": "Pnma", "property": "refractive index and optical absorption", "method": {"name": "r²SCAN+U by independent particles, moved to HSE06's gap, without excitons, local fields, phonons or spin–orbit coupling", "program": "dft", "known_error": "We have no test on magnets, and in our tests on 54 other crystals with direct gaps over 1.2 eV, it missed the refractive index measured below the gap by 3% on average."}, "notes": ["In a magnet one shift for all transitions is crude, and those within an ion's own shell, which colour many such crystals, are missing.", "The onsets share the error of HSE06's gap. We have no test on such salts of divalent manganese, and in our tests on ten ionic halides without moments, to which it gave 4 to 6 eV, HSE06 was 1.1 to 2.6 eV narrower than the measured band gap.", "Coordinates of k are in the reciprocal axes of the conventional cell.", "The remaining notes are on the crystal's structure and ground state.", "A real form can lie above another if it is made at high pressure or temperature. DFT can also misrank two forms, as r²SCAN puts rutile above anatase, and hcp Co above bcc.", "In our tests on oxides of divalent Mn or Ni, the gap in r²SCAN with a U was mostly too narrow, by up to 1.8 eV.", "r²SCAN+U can choose the wrong magnetic order, or give one to a crystal that really has none."], "structure": {"cell": {"a": 6.115, "b": 7.88, "c": 5.153}, "sites": [["Mn", "4a", 0, 0, 0], ["Se", "4c", 0.0258, 0.25, 0.4823], ["O", "4c", 0.077, 0.25, 0.8097], ["O", "8d", 0.1804, 0.0828, 0.3673]], "relaxed_in": "r²SCAN+U (U = 1.7 eV on Mn)", "starting_structure": "a calculated one from the Materials Project"}, "values": {"refractive_index_at_long_wavelengths": 1.98, "electronic_permittivity": 3.93, "refractive_index_at_589_nm": 2.02, "refractive_index_at_589_nm_by_polarisation": {"along a": 1.93, "along b": 2.08, "along c": 2.07}, "birefringence_at_long_wavelengths": 0.142, "birefringence_at_589_nm": 0.151, "abbe_number": 33, "onset_of_direct_absorption_at_1_per_μm_eV": 4.89, "onset_above_band_gap_eV": 0.18, "onset_of_direct_absorption_at_10_per_μm_eV": 5.17, "direct_absorption_at_589_nm_per_μm": 0, "efficiency_of_an_ideal_solar_cell_0.5_μm_thick_by_direct_absorption_percent": 0.0}, "ground_state": {"method": "r²SCAN+U", "program": "dft", "energy_above_hull_meV_per_atom": 10, "magnetic_order": "antiferromagnetic"}, "notes_on_the_results": {"notes": ["Every transition is moved up by 0.97 eV, which makes the least direct gap 4.77 eV, as in HSE06. The band gap in HSE06 is 4.71 eV, and without phonons nothing is absorbed between the two.", "The transition across r²SCAN+U's least direct gap, at the zone-boundary point k = (0, 0.5, 0.5), is weak: its Kane energy 2|p|²/m is 0.13 eV, as a mean over polarisations (0.00 along a, 0.32 along b and 0.08 along c). The first transition at that point whose mean Kane energy is 1 eV or more lies 1.25 eV higher.", "Some polarisation reaches 1 per μm at 4.85 eV, and at 4.95 eV all of them do, a spread of 0.10 eV. By axis, it is first reached at 4.95 eV along a, 4.85 eV along b and 4.86 eV along c.", "Up to 12 eV, the mean ε₂, smoothed by 0.1 eV, has peaks of 4.6 at 6.7 eV and 4.7 at 8.4 eV.", "The remaining notes are on the crystal's structure and ground state.", "The crystal lies 10 meV per atom above another structure of this formula, a measured one (COD 7008301) in space group P2_1/c."]}, "run_times": {"this_property": ["HSE06 single point with band energies (20 atoms, 24 k-points, bands at 5 k-points, spin-polarised): 63 s on 16 vCPUs (Intel Xeon).", "r²SCAN+U single point with independent-particle optics, 2 runs (20 atoms, 160 k-points, spin-polarised): 52 s (1 k-point for the optics, 54 empty bands) and 21 min (76 empty bands, k·p interpolation between the k-points) on 16 vCPUs (AMD EPYC).", "Together these used 6.0 vCPU-hours."]}}